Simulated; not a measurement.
{"formula": "KPaVO5", "space_group": "C2/c", "property": "effective masses", "method": {"name": "r²SCAN without spin–orbit coupling or phonons, as the bare bands' conductivity masses, averaged over each edge's carriers at 300 K", "program": "The DFT code and BoltzTraP2 26.3.1"}, "notes": ["A carrier's mass is the harmonic mean over directions.", "The distance to the next band is the least at one k-point, among the states within 0.1 eV of the edge.", "A density-of-states mass is that of one band with both spins which would hold as many carriers.", "The moments are held in their order, which a real crystal may have lost at 300 K. Another order, even of nearly the same energy, can halve or double a heavy mass.", "In reality an actinide's 5f bands are much changed by spin–orbit coupling and by correlation, which are left out, so the figures for any edge that is made of them are only a rough guide.", "Coordinates of k are in the reciprocal axes of the conventional cell.", "The remaining notes are on the crystal's structure and ground state.", "Few compounds of Pa have been made, so a missing competing phase is likelier than usual.", "r²SCAN can choose the wrong magnetic order, or give one to a crystal that really has none."], "caution": "Some of these results are doubtful; see the notes after them.", "structure": {"cell": {"a": 7.339, "b": 9.846, "c": 8.004, "beta": 114.22}, "sites": [["K", "4e", 0, 0.3338, 0.25], ["Pa", "4a", 0, 0, 0], ["V", "4e", 0, 0.6843, 0.25], ["O", "4e", 0, 0.0704, 0.25], ["O", "8f", 0.0846, 0.2055, 0.6177], ["O", "8f", 0.1858, 0.4291, 0.8971]], "relaxed_in": "r²SCAN", "starting_structure": "a calculated one from the Alexandria database"}, "values": {"electron_mass_mₑ": 4.3, "electron_masses_by_direction_mₑ": {"at 13° from [101]": 3.3, "along b": 3.7, "at 8° from [10−1]": 8.0}, "electron_density_of_states_mass_mₑ": 2.5, "effective_density_of_conduction_states_at_300_K_per_cm3": 1e+20, "conduction_bottom_at": "zone-boundary point k = (0, 1, 0)", "distance_to_the_next_conduction_band_of_its_spin_eV": 0.14, "distance_to_the_conduction_bottom_of_the_other_spin_eV": 0.52, "hole_mass_mₑ": 9.0, "hole_masses_by_direction_mₑ": {"at 10° from a": 5.2, "at 10° from the normal to the ab plane": 12, "along b": 16}, "hole_density_of_states_mass_mₑ": 6.8, "effective_density_of_valence_states_at_300_K_per_cm3": 4.4e+20, "valence_top_at": "near k = (0.39, 0, 0.3)", "distance_to_the_next_valence_band_of_its_spin_eV": 0.0, "distance_to_the_valence_top_of_the_other_spin_eV": 2.92}, "ground_state": {"method": "r²SCAN", "program": "dft", "energy_above_hull_meV_per_atom": 69, "magnetic_order": "ferromagnetic"}, "notes_on_the_results": {"notes": ["The gap of these bands, 0.26 eV, is well under HSE06's, 2.29, but HSE06 can overstate the gaps of such compounds, so either may be the nearer.", "The real crystal may be a metal, without these band edges.", "The remaining notes are on the crystal's structure and ground state.", "Without a U, the gap in r²SCAN of a compound with moments on an open d shell can be several times too narrow."], "on_the_method": {"known_error": "We have no test on magnets or on bands as narrow as its electrons' and holes', whose masses depend strongly on the functional, and whose real carriers often hop as small polarons."}}, "run_times": {"this_property": ["r²SCAN single point with band energies, 6 runs (16 atoms, 200 k-points, spin-polarised): from 18 s (bands at 1 k-point) to 59 s (bands at 320 k-points) on 16 vCPUs, summing to 3.9 min.", "BoltzTraP2, band interpolation and Boltzmann transport (16 atoms, 4 bands, 342 irreducible k-points): 5 s on 4 vCPUs (Intel Xeon).", "Together these used 63 vCPU-minutes."]}}